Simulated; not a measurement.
{"formula": "AuIrF6", "space_group": "P-1", "property": "band gap", "method": {"name": "HSE06, without phonons or spin–orbit coupling", "program": "The DFT code (and the DFT code for the ground state's spin–orbit coupling)", "known_error": "In our one test on a magnet of a 4d or 5d metal HSE06's gap was about 2 eV wider than the measured one, and in 44 magnetic insulators of 3d metals it missed by 0.7 eV on average."}, "notes": ["The least direct gap is taken within one spin.", "HSE06's band edges were sought on its k-mesh, at points where the ground state's bands lie at or near their edges, and where its own levels pointed to a narrower gap. So a place that symmetry doesn't fix is usually taken from those bands, and is only rough.", "Spin–orbit coupling, which is left out, may change this gap.", "An atomic sphere holds only a third to three quarters of a 4d or 5d ion's spin.", "Coordinates of k are in the reciprocal axes of the conventional cell.", "The remaining notes are on the crystal's structure and ground state.", "The magnetic orders were compared without spin–orbit coupling, which is strong on Ir, and can change which is lowest.", "r²SCAN+rVV10 can choose the wrong magnetic order, or give one to a crystal that really has none."], "structure": {"cell": {"a": 4.876, "b": 5.008, "c": 5.435, "alpha": 71.52, "beta": 74.35, "gamma": 60.97}, "sites": [["Au", "1a", 0, 0, 0], ["Ir", "1h", 0.5, 0.5, 0.5], ["F", "2i", 0.1154, 0.7444, 0.6984], ["F", "2i", 0.2485, 0.5508, 0.2458], ["F", "2i", 0.4751, 0.129, 0.7172]], "relaxed_in": "r²SCAN+rVV10", "starting_structure": "a calculated one from the Alexandria database"}, "values": {"band_gap_eV": 1.77, "gap_type": "indirect", "valence_top_at": "near k = (0.12, 0.48, −0.18)", "conduction_bottom_at": "near k = (0.33, 0.5, 0.67)", "least_direct_gap_eV": 1.8, "least_direct_gap_at": "near k = (0.12, 0.48, −0.18)", "band_gap_with_spin_orbit_eV": null, "sizes_of_the_largest_moments_within_atomic_spheres_μB": {"Au": 0.6, "Ir": 0.56, "F": 0.11}}, "ground_state": {"method": "r²SCAN+rVV10", "program": "The DFT code, and the DFT code for spin–orbit coupling, in r²SCAN's locally collinear form", "energy_above_hull_meV_per_atom": 41, "band_gap_eV": 0.46, "band_gap_with_spin_orbit_eV": 0.52, "magnetic_order": "ferromagnetic", "kind_of_order_is_decided_in_this_method": false}, "notes_on_the_results": {"notes": ["Both edges belong to the minority spin.", "HSE06 with spin–orbit coupling isn't set up here for magnets. The change that the coupling makes in r²SCAN+rVV10 would leave a gap of 1.80 eV, but what it does to this partly filled shell there needn't hold in HSE06.", "The remaining notes are on the crystal's structure and ground state.", "The crystal's relaxation began in space group C2/m with 8 atoms in the primitive cell, and didn't keep that symmetry.", "The two runs' gaps are 0.52 eV with the coupling and 0.48 eV without it. The gap with the coupling is given as it stands, so its difference from the ground state's own gap includes the change of PAW data. The spins' common axis was held where it started, and another may be lower in energy.", "With spin–orbit coupling, Ir's spin density can point many ways within each atom, and r²SCAN has no unique form for that. The run with it takes the locally collinear form, which follows the spin's direction at each point. The gap and Ir's spin can depend strongly on that choice, and on the code. The projected form, which is the DFT code's default and takes only the spin along one axis, tends to give narrower gaps, and the multicollinear form wider ones. None is known to be the most accurate."]}, "run_times": {"this_property": ["HSE06 single point with band energies (8 atoms, 72 k-points, bands at 12 k-points, spin-polarised): 31 s on 16 vCPUs (AMD EPYC)."]}}